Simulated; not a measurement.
{"formula": "CoVAsO6", "space_group": "P-31c", "property": "altermagnetism and spin splitting", "method": {"name": "r²SCAN+U (U = 2.3 eV on Co and 1 eV on V)", "program": "dft", "known_error": "Its classing of a given order agreed with a second analysis for all 137 antiferromagnets in our tests, and r²SCAN overstated the largest splitting by 40% in the one metal that we set against photoemission (Yang et al., arXiv:2405.12575)."}, "notes": ["These values belong to the calculated collinear order, which may well not be the real one, and another order would have others.", "In the calculated order, spins are opposed in all of the Co–Co pairs at 4.44 Å and in none at 4.85 Å. The real crystal's pattern can be another.", "The remaining notes are on the crystal's structure and ground state.", "In our tests on oxides, the gap in r²SCAN with a U missed measured ones by 0.5 eV on average, and was about as often too wide as too narrow.", "r²SCAN+U can choose the wrong magnetic order, or give one to a crystal that really has none."], "values": {"is_altermagnet": true, "largest_spin_moment_within_a_sphere_μB": 2.65, "wave_type": "g", "mean_splitting_in_the_top_1_eV_of_filled_states_eV": 0.023, "mean_splitting_in_the_bottom_1_eV_of_empty_states_eV": 0.012, "largest_splitting_in_those_filled_states_eV": 0.17, "is_clearly_below_other_sorts_of_order": null, "best_other_order_less_best_altermagnet_meV_per_magnetic_atom": 1.9}, "structure": {"cell": {"a": 4.847, "c": 8.873}, "sites": [["Co", "2b", 0, 0, 0], ["V", "2c", "1/3", "2/3", 0.25], ["As", "2d", "2/3", "1/3", 0.25], ["O", "12i", 0.0071, 0.3657, 0.6365]], "relaxed_in": "r²SCAN+U (U = 2.3 eV on Co and 1 eV on V)", "starting_structure": "a calculated one from the Alexandria database"}, "ground_state": {"method": "r²SCAN+U", "program": "dft", "energy_above_hull_meV_per_atom": 72, "magnetic_order": "antiferromagnetic"}, "notes_on_the_results": {"notes": ["It is an altermagnet, of g-wave type. No translation or inversion takes one spin's atoms to the other's, but a twofold rotation does. So the two spins' bands are split, with a sign that changes across four surfaces through Γ. Of the orders that were searched, the best that isn't an altermagnet lies 1.9 meV per Co higher. That compares the best order of each sort on the structure and k-points of the search's rougher runs, and so leaves out what each gains by relaxing. An order that alternates from cell to cell is no altermagnet. For each of the 3 distinct ways to double the cell, the one that is most like this order was also run, with no atom moved from this order's own relaxed structure. The lowest of those, which alternates across the (101) planes, lies 2.6 meV per Co higher. The energy that is given for the best other order counts the lowest of the doubled cells too.", "The splittings leave out spin–orbit coupling, and are between each band and the same band of the other spin at its k-point. A mean splitting is over a mesh of 1,009 k-points that is skewed to keep off the planes where symmetry allows no splitting. The largest splitting found in the top 1 eV of the filled states is 0.17 eV, between −0.41 and −0.24 eV from the valence top, at a point near k = (0.33, −0.01, 0.19). Bands are paired in order of energy, which understates a splitting where they cross. Here k is in the reciprocal axes of the conventional cell."]}, "run_times": {"this_property": ["r²SCAN+U single point with band energies, 2 runs (18 atoms, 320 k-points, bands at 252 k-points, spin-polarised): 27 to 54 s each on 16 vCPUs.", "r²SCAN+U single point, 4 runs (spin-polarised): from 9 s (18 atoms, 144 k-points) to 47 s (36 atoms, 72 k-points) on 16 vCPUs (AMD EPYC), summing to 1.8 min.", "Together these used 51 vCPU-minutes."]}}